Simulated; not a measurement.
{"formula": "Fe6IrPt", "space_group": "P4/mmm", "property": "optical response and colour of a metal", "method": {"name": "r²SCAN", "program": "dft", "known_error": "In our tests on 21 metals, its reflectance near 633 nm missed the measured one by 4 percentage points in the median, but by 19 to 28 in copper, TiN and AuAl₂, and in an earlier test by 38 in VN."}, "notes": ["The spectrum is that of independent particles, without local fields or spin–orbit coupling. The free electrons' damping isn't calculated, but taken as 0.1 eV. The transitions between bands are smeared by 0.1 eV, and their lifetimes, which would smooth peaks and dips, are left out.", "A reflectance is a flat surface's at normal incidence, and the colour is that of its mirror reflection in daylight. They and ε are means over polarisations. The film is free-standing and has that mean ε, and the sunlight is AM1.5G. The sphere is far smaller than the wavelength, and a value for a range is a mean over photon energy.", "These are the figures of the magnetic order that is given, and can change much with that order. The plasma energy and colour can be far off if the moments are false.", "The lowest plasmon is taken as the first energy at which ε₁ rises through zero with an ε₂ under 2, or under 5 if that zero is sharp.", "The remaining notes are on the crystal's structure and ground state.", "r²SCAN puts the magnetic metals Cr, Fe and Co too low in energy beside many of their compounds, so one that has been made can seem unstable, most of all where that element is among its competing phases.", "The magnetic orders were compared without spin–orbit coupling, which is strong on Ir, and can change which is lowest.", "r²SCAN can give a metal moments that are too large, or that the real one lacks, and can choose the wrong order."], "structure": {"cell": {"a": 5.902, "c": 2.958}, "sites": [["Fe", "2e", 0, 0.5, 0.5], ["Fe", "4j", 0.2481, 0.2481, 0], ["Ir", "1b", 0, 0, 0.5], ["Pt", "1d", 0.5, 0.5, 0.5]], "relaxed_in": "r²SCAN", "starting_structure": "a calculated one from the Alexandria database"}, "values": {"unscreened_plasma_energy_of_free_electrons_eV": 5.58, "polarisation_of_plasmon_and_onset": "none, as they are those of the mean ε", "lowest_plasmon_eV": null, "interband_onset_eV": null, "reflectance_percent": {"450 nm": 52, "550 nm": 54, "633 nm": 58, "650 nm": 59}, "permittivity_at_633_nm": {"ε1": -4.4, "ε2": 21}, "interband_ε2": {"0.5 eV": 75, "0.75 eV": 45, "1 eV": 32, "1.25 eV": 29, "1.5 eV": 23, "2 eV": 20, "3 eV": 15, "5 eV": 6.9}, "plasmonic_quality_−ε1/ε2_at_633_nm": 0.21, "colour_CIELAB": {"L*": 79, "a*": 2, "b*": 2, "C*": 3}, "sunlight_absorbed_by_an_opaque_piece_percent": 37, "daylight_through_a_10_nm_film_percent": 24, "width_of_hyperbolic_range_eV": 0.0, "absorption_of_a_small_sphere_in_water_um2_per_um3": {"400 to 700 nm": 15, "700 to 1350 nm": 5.1}, "mean_interband_ε2_from_800_to_2500_nm": 37}, "ground_state": {"method": "r²SCAN", "program": "dft", "energy_above_hull_meV_per_atom": 19, "magnetic_order": "ferromagnetic"}, "notes_on_the_results": {"notes": ["The free electrons' plasma energy is 5.58 eV (5.5 across c and 5.7 along c). The mean ε₁ first rises through zero at 8.14 eV, but with an ε₂ of 3.2 that is too damped to count as a plasmon. With such a loss a zero counts only if its width is under a fifth of its energy, and this one's width is 3.23 eV. The mean ε has no plasmon up to 24 eV.", "The mean ε₂ of the transitions between bands is already over 1 at 0.3 eV, the lowest energy that is looked at, so no onset is given.", "At 633 nm, depending on the polarisation, it reflects 56% across c and 63% along c, a contrast of 7 points.", "The absorption of a small sphere of it in water has no strong, clear peak between 0.5 and 5 eV, but rises to 76 μm² per μm³ by 5 eV. The sphere's plasmon needs ε₁ near −3.5 and a small ε₂.", "From 3.14 eV to 3.29 eV, ε₁ is negative for one polarisation and positive for another. But to count as hyperbolic it has to be larger in size than ε₂ in both, and no such range is 0.05 eV wide. Within that stretch it comes nearest at 3.20 eV, where ε is −0.72 + 15i across c and 0.09 + 15i along c."]}, "run_times": {"this_property": ["r²SCAN single point with independent-particle optics (8 atoms, 792 k-points, 396-point k-mesh for the optics, 152 bands, k·p interpolation between the k-points, spin-polarised): 4.0 min on 4 vCPUs (AMD EPYC)."]}}